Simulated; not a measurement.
{"formula": "IrSbAs", "space_group": "P2_1/c", "property": "point defect", "of": {"defect": "S on As's site"}, "method": {"name": "DD-RSH-CAM supercell at one k-point, with the atoms held where r²SCAN left them after a search in PBEsol, and corrected for its size", "program": "Our DFT code for the hybrid's energies, with VASP 6.6.1 for the search and the defect's orbitals, our DFT code for the band gap and the permittivities, and pydefect 0.10.1 for the correction", "known_error": "Seventeen donors' levels were 0.19 eV from measured ones on average, but the six deeper than 0.1 eV were 0.4 off and the worst 1.7. Those checks against measurement, and any on this hybrid's levels in the notes, took its energies from VASP, and weren't repeated with our DFT code's, which are used here."}, "notes": ["Charges from +1 to −1 were calculated, in a supercell of 48 atoms whose images lie 9.5 Å apart. There, at one mean-value k-point, away from Γ, VASP relaxed eleven defect structures with PBEsol, and then, with r²SCAN, the best at each charge that the defect held. A relaxation stops, often at its first step in the second functional, once it is predicted to gain under 4 meV more in the first or 8 meV in the second, and that gain is counted. One that runs out of steps may have up to 50 meV left. The size correction (after Kumagai and Oba) uses a static permittivity of 26 to 28 by axis.", "This method has missed carriers that trap themselves on low-spin Co in its oxides, so it may miss one on Ir here, and a level near a band edge may in truth be deeper.", "Only the nearest neighbours are listed, so longer bonds may be left out."], "caution": "The crystal's structure or ground state is in some doubt; see the notes after the results.", "structure": {"cell": {"a": 6.383, "b": 6.344, "c": 6.442, "beta": 113.64}, "sites": [["Ir", "4e", 0.2153, 0.008, 0.204], ["Sb", "4e", 0.3459, 0.6276, 0.1301], ["As", "4e", 0.1524, 0.136, 0.8226]], "relaxed_in": "r²SCAN", "starting_structure": "a calculated one from the Alexandria database"}, "values": {"host_band_gap_eV": 1.09, "stable_charges": [1, -1], "further_charges_may_be_stable": true, "transition_levels": [{"charges": "+1/-1", "above_valence_band_eV": 0.71, "below_conduction_band_eV": 0.38}]}, "ground_state": {"method": "r²SCAN", "program": "our DFT code", "energy_above_hull_meV_per_atom": 0, "magnetic_order": "none"}, "notes_on_the_results": {"notes": ["VASP then ran DD-RSH-CAM on three of the defect's structures and on the perfect cell, with the atoms held. Those are the states that were stable in r²SCAN or might become so, and the hybrid hasn't tested any other charge. The valence-band top is the perfect cell's highest level, moved by r²SCAN's step from its k-point to the true top, and the gap of 1.1 eV is DD-RSH-CAM's by our DFT code. These values leave out spin–orbit coupling, which narrows the ground state's gap by 0.05 eV. DD-RSH-CAM's share of exact exchange falls from 100% at short range to 5% at long range, which is the inverse of the crystal's electronic permittivity, and is half way between at 0.4 Å. Where a band edge is made of d levels whose shell isn't full, DD-RSH-CAM's gap can be far too wide: by 1 to 3 eV in the monoxides from MnO to NiO (Liu et al., 2020, J. Phys.: Condens. Matter 32, 015502). In our tests it is 0.7 eV too wide in TiO₂, whose shell is empty, and in LiCoO₂, whose cobalt has no moment, it is 6.5 eV where HSE06 gives 4.2. Our DFT code then ran each of VASP's DD-RSH-CAM supercells again, with its own PAW files, starting from VASP's spins, and sought no other spin. The hybrid's energies and forces, the potentials for its size corrections and the perfect cell's levels are all our DFT code's. VASP's runs give only the shapes and heights of the defect's orbitals, which decide whether a state counts, and the atoms' shares of the spin.", "As the Fermi level rises through the gap, the defect's charge goes from +1 to −1. (+1/−1) lies 0.71 eV above the valence-band top and 0.38 eV below the conduction-band bottom. It takes more than one electron at once, but there the charge 0 lies 0.03 eV higher, so near that a negative U isn't shown.", "Counting from the valence-band top, the study from r²SCAN's energies, in HSE06's gap of 1.3 eV, has (+1/−1) at 0.94 eV. That puts (+1/−1) 0.33 eV below HSE06's conduction-band bottom.", "At a charge of +1, it has 3 Ir at 2.37 to 2.43 Å and 1 Sb at 2.67 Å, where As had 3 Ir at 2.46 Å and 1 Sb at 2.66 Å. At a charge of −1, it has 3 Ir at 2.49 Å and 1 Sb at 2.63 Å, where As had 3 Ir at 2.46 Å and 1 Sb at 2.66 Å.", "The remaining notes are on the crystal's structure and ground state.", "Without spin–orbit coupling, a narrow gap in r²SCAN of a compound of Sb, Te, Hg or Tl can be too wide as well as too narrow."]}, "run_times": {"this_property": ["Our DFT code, r²SCAN DFPT permittivity and Born charges with their ground state (12 atoms, 96 k-points, 490-point k-mesh for the density and further k-points of its own for the field's response): 5.7 min on 16 vCPUs (Intel Xeon).", "Our DFT code, RPA@r²SCAN dielectric matrix at one q-point with its ground state (12 atoms, 4 k-points, 997 empty bands, 150 eV screening cutoff): 36 s on 16 vCPUs (Intel Xeon).", "Our DFT code, DD-RSH-CAM single point (12 atoms, 72 k-points): 2.5 min on 16 vCPUs (Intel Xeon).", "Our DFT code, DD-RSH-CAM's screened stand-in single point with band energies (12 atoms, 72 k-points, bands at 5 k-points): 4.0 min on 16 vCPUs (Intel Xeon).", "Our DFT code, r²SCAN single point (12 atoms, 40 k-points): 13 s on 4 vCPUs (AMD EPYC).", "Our DFT code, HSE06 single point with band energies (12 atoms, 72 k-points, bands at 5 k-points): 4.0 min on 16 vCPUs (AMD EPYC).", "Our DFT code, r²SCAN single point with band energies (12 atoms, 80 k-points, bands at 4 k-points): 13 s on 4 vCPUs (AMD EPYC).", "Our DFT code, r²SCAN DFPT Γ-point phonons, permittivity and Born charges with their ground state (12 atoms, 96 k-points, 490-point k-mesh for the density and further k-points of its own for the field's response): 3.8 min on 16 vCPUs (AMD EPYC).", "pydefect, finite-size charge corrections, 14 runs: 2 to 4 s each on 4 vCPUs, summing to 38 s.", "Our DFT code, DD-RSH-CAM single point of a supercell, 4 runs (48 atoms, 1 k-point): from 92 s to 12 min (spin-polarised) on 4 vCPUs (Intel Xeon), summing to 20 min.", "Its runs, timed or not, include those on the perfect crystal, and the semilocal search for the defect's structures."]}}